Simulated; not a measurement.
{"material": "amorphous Si₄₀Ge₂₈Se₁₉Te₁₃", "family": "selector and phase-change alloys", "design": {"base": "Si", "second": "Se", "second_percent": 19, "third": "Te", "third_percent": 13, "fourth": "Ge", "fourth_percent": 28}, "nominal_atomic_percent": {"Ge": 28.0, "Se": 19.0, "Si": 40.0, "Te": 13.0}, "method": "One cell of this glass, which learned potentials quenched from the melt and DFT then relaxed. One cell's values scatter about the glass's. The melts were cooled under a load, which was chosen to bring six trial glasses near their measured densities. So fast a quench leaves more disorder than a real glass has, and the composition may really crystallise or unmix. VASP then calculated the cells in r²SCAN+rVV10 at one k-point, without spin. A cell counts as relaxed if no force is over 0.15 eV/Å. A learned potential proposes how the ions follow a strain or a field, and directions in which it slides are pinned. That can leave one cell's modulus a fifth too high. The moduli are Voigt's averages, an upper bound. Neighbours are counted within 0.4 Å of the sum of their covalent radii but not across four-membered rings, and their means are over the atoms. The mean bond length averages each kind of bond's median. The formation energy is from the elements' crystals and molecules, whose runs had their own cutoff and k-meshes, with no correction. The electrons' responses are plain r²SCAN's. The spectrum is of independent electrons on a finer mesh, with the empty bands raised by HSE06's shift. Tauc's line is fitted where α is 100,000 to 400,000 per cm. The index is at 1550 nm, from that spectrum alone. The index leaves out the defects' absorption, below the Tauc gap or under 0.25 eV in r²SCAN. A nearly gapless cell's index can be a fifth from the others'.", "check_against_measurements": {"summary": "Against measurements on chalcogenide films and glasses, this method's mean error, and its root-mean-square error in a change, were: density 3% low and 4% (32 cases, and 1 with no value); Young's modulus 14% low and 20% (32 cases); index 7% high and 11% (18 cases); dielectric constant κ 4% high and 24% (8 cases, and 2 with no value); Tauc gap 22% low and 29% (27 cases). Over amorphous materials of all sorts, they were 1% high and 2% for 50 bond lengths, and 1% high and 13% for 53 coordination numbers. Between like materials the Tauc gap did no better than predicting no change. There were too few cases to judge dielectric constant κ. No formation energy or thermal conductivity was compared.", "properties": {"density": {"bar": "met", "least_change_taken_as_resolved": "10%"}, "Young's modulus": {"bar": "missed, with an error in a change of 20%, against a bar of 13% and 44% for predicting no change", "least_change_taken_as_resolved": "22%"}, "refractive index": {"bar": "missed, with an error in a change of 11%, against a bar of 3.5% and 22% for predicting no change", "least_change_taken_as_resolved": "13%"}, "mean bond length": {"bar": "missed, with an error in a change of 2.7% among films, against a bar of 2% and 22% for predicting no change", "least_change_taken_as_resolved": "4%"}, "mean coordination number": {"bar": "missed, with an error in a change of 13% (15% among films), against a bar of 10% and 69% for predicting no change", "least_change_taken_as_resolved": "17%"}}, "failed": {"Tauc gap, between like materials": "an error in a change of 29%, against a bar of 9% and 24% for predicting no change"}}, "atoms_in_the_cell": {"Ge": 28, "Se": 19, "Si": 40, "Te": 13}, "density_g_per_cm3": 4.019, "youngs_modulus_gpa": 52.989, "mean_coordination": 3.34, "mean_bond_length_angstrom": 2.437, "formation_energy_ev_per_atom": 0.024, "static_dielectric_constant": 14.071, "refractive_index": 3.631, "tauc_gap_ev": 0.817, "bulk_modulus_gpa": 32.825, "shear_modulus_gpa": 21.524, "electronic_dielectric_constant": 11.169, "hse06_gap_between_levels_at_gamma_ev": 0.862, "failures": [], "structure_from_the_learned_potential": {"cubic_cell_side_angstrom": 13.851, "positions_angstrom": {"Ge": [[3.869, 10.782, 8.529], [3.841, 5.384, 13.725], [10.265, 6.044, 3.011], [1.263, 12.481, 1.27], [9.9, 0.898, 13.22], [11.215, 12.828, 10.133], [2.021, 9.423, 9.414], [2.497, 11.929, 13.015], [9.46, 10.278, 12.682], [1.748, 2.721, 9.782], [13.521, 9.894, 8.63], [13.701, 9.981, 12.039], [11.246, 8.023, 8.148], [5.172, 0.718, 4.599], [5.061, 3.145, 13.208], [2.971, 0.633, 10.237], [3.785, 7.659, 12.43], [11.102, 5.657, 6.925], [2.269, 9.63, 11.928], [2.562, 5.057, 5.782], [5.965, 9.81, 9.566], [1.207, 13.132, 11.253], [7.649, 8.126, 5.633], [4.212, 7.407, 6.588], [4.193, 13.252, 8.422], [5.994, 8.709, 11.868], [13.674, 0.99, 12.348], [12.584, 11.271, 4.5]], "Se": [[11.778, 4.712, 1.704], [0.243, 1.74, 8.161], [10.355, 13.335, 3.118], [12.743, 7.652, 0.465], [0.139, 9.763, 6.092], [13.774, 13.389, 5.084], [2.088, 9.261, 3.074], [9.843, 9.289, 6.405], [1.064, 2.946, 5.008], [6.753, 12.625, 2.164], [11.202, 2.996, 10.13], [5.109, 3.132, 4.903], [4.124, 9.924, 6.159], [10.275, 2.731, 4.773], [13.734, 2.104, 2.084], [9.382, 7.863, 9.734], [10.272, 9.839, 2.506], [7.692, 11.744, 5.368], [13.019, 6.23, 10.616]], "Si": [[9.142, 11.907, 10.987], [6.554, 13.527, 8.864], [11.133, 13.379, 0.956], [8.877, 4.332, 3.915], [6.625, 12.274, 13.711], [0.53, 3.26, 11.927], [10.686, 4.683, 13.56], [6.683, 0.917, 10.856], [8.079, 13.525, 12.298], [9.337, 7.882, 1.677], [2.009, 2.028, 3.014], [4.023, 3.398, 2.879], [12.276, 4.301, 11.706], [9.005, 3.047, 0.044], [4.497, 13.208, 13.448], [13.423, 0.252, 0.763], [11.471, 1.066, 11.367], [7.243, 3.745, 12.474], [3.484, 0.073, 6.239], [8.945, 1.218, 3.635], [2.106, 10.389, 5.054], [7.21, 9.995, 13.529], [12.504, 7.947, 12.031], [0.284, 10.659, 2.449], [2.651, 7.31, 8.484], [7.709, 11.462, 9.172], [2.058, 1.848, 6.773], [2.066, 12.712, 4.865], [7.911, 2.836, 2.203], [5.608, 2.372, 1.547], [10.24, 8.251, 11.784], [4.612, 1.112, 11.923], [13.024, 9.945, 0.49], [2.726, 13.608, 2.798], [13.341, 11.658, 10.319], [4.901, 0.123, 1.928], [9.554, 6.775, 13.413], [7.462, 0.191, 5.203], [9.017, 11.319, 7.218], [10.938, 10.983, 0.596]], "Te": [[12.053, 6.768, 4.703], [3.602, 3.538, 7.956], [3.989, 5.864, 2.487], [7.851, 1.291, 7.394], [0.692, 6.118, 7.401], [11.068, 12.764, 7.483], [1.356, 4.654, 13.848], [6.876, 8.666, 1.839], [7.4, 3.221, 10.069], [6.426, 7.666, 8.063], [3.605, 5.982, 10.418], [7.106, 6.235, 12.972], [8.245, 5.477, 6.14]]}}, "structure_relaxed_by_dft": {"cubic_cell_side_angstrom": 13.768, "positions_angstrom": {"Ge": [[3.806, 10.737, 8.489], [3.753, 5.41, 13.628], [10.179, 6.035, 2.976], [1.317, 12.373, 1.217], [9.864, 0.837, 13.16], [11.108, 12.719, 10.045], [1.996, 9.311, 9.369], [2.52, 11.768, 12.867], [9.338, 10.24, 12.667], [1.689, 2.771, 9.671], [13.43, 9.867, 8.562], [13.607, 9.843, 11.967], [11.345, 8.123, 8.101], [5.142, 0.755, 4.55], [4.96, 3.165, 13.148], [2.911, 0.7, 10.162], [4.009, 7.607, 12.249], [11.121, 5.759, 6.909], [2.273, 9.431, 11.863], [2.533, 5.042, 5.727], [5.846, 9.833, 9.594], [1.231, 13.001, 11.146], [7.578, 8.106, 5.645], [4.24, 7.308, 6.504], [4.136, 13.2, 8.396], [6.364, 8.347, 11.615], [13.601, 0.917, 12.24], [12.552, 11.211, 4.437]], "Se": [[11.688, 4.615, 1.748], [0.224, 1.696, 8.058], [10.312, 13.268, 3.155], [12.723, 7.546, 0.53], [0.132, 9.653, 6.008], [13.744, 13.309, 5.041], [2.081, 9.16, 3.025], [9.83, 9.267, 6.338], [1.034, 2.957, 4.931], [6.671, 12.58, 2.126], [11.078, 2.913, 10.008], [5.139, 3.201, 4.941], [4.123, 9.826, 6.111], [10.201, 2.733, 4.768], [13.67, 2.077, 2.036], [9.417, 8.163, 9.61], [10.279, 9.787, 2.561], [7.649, 11.667, 5.297], [12.846, 6.18, 10.546]], "Si": [[9.04, 11.822, 10.902], [6.512, 13.515, 8.81], [11.088, 13.284, 0.997], [8.804, 4.326, 3.89], [6.576, 12.2, 13.581], [0.468, 3.206, 11.811], [10.62, 4.619, 13.496], [6.642, 1.026, 10.779], [8.013, 13.47, 12.187], [9.3, 7.898, 1.667], [2.027, 2.03, 2.973], [4.015, 3.423, 2.927], [12.122, 4.231, 11.599], [8.972, 2.953, 0.061], [4.47, 13.096, 13.243], [13.376, 0.212, 0.743], [11.395, 1.014, 11.277], [7.188, 3.692, 12.502], [3.511, 0.077, 6.191], [8.868, 1.212, 3.634], [2.126, 10.301, 5.0], [7.047, 9.908, 13.376], [12.333, 7.844, 12.034], [0.3, 10.589, 2.422], [2.633, 7.199, 8.421], [7.61, 11.416, 9.095], [2.043, 1.832, 6.677], [2.115, 12.623, 4.812], [7.848, 2.808, 2.192], [5.55, 2.386, 1.565], [10.07, 8.195, 11.766], [4.551, 1.152, 11.827], [12.92, 9.852, 0.511], [2.751, 13.554, 2.749], [13.233, 11.573, 10.275], [4.835, 0.141, 1.753], [9.435, 6.676, 13.389], [7.393, 0.212, 5.211], [8.945, 11.269, 7.158], [10.869, 10.926, 0.623]], "Te": [[12.049, 6.716, 4.625], [3.615, 3.496, 7.874], [3.808, 5.881, 2.502], [7.884, 1.341, 7.387], [0.621, 6.047, 7.329], [11.032, 12.687, 7.412], [1.248, 4.713, 13.645], [6.868, 8.716, 1.909], [7.28, 3.414, 10.04], [6.379, 7.655, 8.097], [3.57, 5.848, 10.342], [7.044, 5.908, 13.667], [8.195, 5.453, 6.132]]}}, "run_times": ["melt and quench on a learned NEP in LAMMPS, and an anneal on PET-MAD-S 1.6, 6 runs (100 atoms): 1,422 to 1,486 s each on 4 vCPUs (AMD EPYC).", "r²SCAN+rVV10 relaxation in VASP, 6 runs (100 atoms): 368 to 900 s each on 16 vCPUs (AMD EPYC, Intel Xeon).", "r²SCAN response to a field in VASP, 3 runs (100 atoms): 1,735 to 2,251 s each on 16 vCPUs (AMD EPYC, Intel Xeon).", "r²SCAN+rVV10 force constants in VASP, 3 runs (100 atoms): 633 to 1,110 s each on 16 vCPUs (AMD EPYC).", "r²SCAN+rVV10 elastic constants in VASP, 6 runs (100 atoms): 545 to 861 s each on 16 vCPUs (AMD EPYC, Intel Xeon).", "HSE06 levels in VASP, 4 runs (100 atoms): 94 to 153 s each on 16 vCPUs (AMD EPYC, Intel Xeon).", "r²SCAN optical spectrum in VASP, 4 runs (100 atoms): 311 to 967 s each on 16 vCPUs (AMD EPYC, Intel Xeon).", "r²SCAN response to a field in VASP, with no result: 55 s on 16 vCPUs (Intel Xeon)."]}